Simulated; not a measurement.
{"material": "Mg2Ir5GaB2", "space_group": "P4/mbm (127)", "method": "Plane-wave PAW DFT in our DFT code, on a perfect, fully ordered crystal, which may really be disordered, or stable only at another pressure or temperature. The main method, r²SCAN, relaxed it at 0 K within its space group, and searched its primitive cell for a lower electronic or magnetic state. Its Fermi surface is in r²SCAN, PBEsol, LAK (the meta-GGA of Lebeda, Aschebrock and Kümmel), HSE06 and r²SCAN with spin–orbit coupling, all from that structure and any moments, with no further search. Spin–orbit coupling is left out unless it's named. The interpolated bands were cut into sheets at a row of energies, for a thermal mean at 295 K, and Chambers's formula was summed over the electrons' semiclassical orbits on them, without magnetic breakdown. Except in any section on phonons, the scattering isn't calculated. Every state is assumed to have either the same mean free path λ or the same relaxation time, whose size then cancels from the weak-field Hall coefficient. In r²SCAN, PBEsol, LAK, HSE06 and r²SCAN with spin–orbit coupling the sheets are the program's coarser ones, since the run with the usual ones failed. The Hall tensors for assumed scattering in r²SCAN, PBEsol, LAK, HSE06 and r²SCAN with spin–orbit coupling, at 295 K, and any bands' parts of them, come instead from further runs, in which our own code summed the weak-field limit of Chambers's formula over the sheets' triangles, with no orbits. Those sheets were cut at the usual accuracy, though in PBEsol, LAK, HSE06 and r²SCAN with spin–orbit coupling without the program's optional refinement.", "definitions": "The Hall tensor R is that of E = (R B) × J, and is negative for electrons. Its mean is a third of its trace. The Hall density is 1/|eR|, from that mean, and counts the carriers only for a single round pocket. ρλ is the resistivity times an equal path, and its mean is that of the mean conductivity. The Hall mobility is the size of the mean R over the mean resistivity, so in an anisotropic metal it mixes directions. It's left out where the anisotropy is extreme, or puts it above the mobility for every choice of axes. The ballistic conductance is per area of the named plane. x lies along a, y in the plane of a and b, and z at right angles to both.", "tests": "Our tests, as shares of a Hall tensor's largest component (or of 0.5e-10 m³/C, if that is more), for assumed scattering: in the main method, finer meshes and sheets moved about 4,000 metals' tensors at 0 K by a median 0.3%, about one in 100 by over 10%, and the worst by 56%. Our own sum over the triangles stands in for the orbits where the usual sheets failed, where ρλ differs over tenfold between directions, or where the tensors at 0 and 295 K lie very far apart. In PBEsol, VASP with BoltzTraP2 repeated 131 cells of up to 8 atoms within a median 2.5% for equal paths and 5% for equal times, though a tenth were over about 20% off, and the worst 73%. The finer settings moved the mean transverse magnetoresistance at 100 T nm by a median 0.3% of itself and up to 20%, where it's over 0.001%. HSE06's k-mesh is twice as coarse as the others', and neither it nor the phonons' meshes were tested.", "lab_check": "Our Hall coefficients missed their lab check, which was fixed beforehand for equal paths. In 15 nonmagnetic compounds at room temperature, two of them silicides and none an aluminide, the main method's differed from the measured ones by a median 59%, with one sign wrong, and 5 of 14 elements' signs were wrong too. For equal times the compounds' differed by 57%, with no sign wrong. With the phonons' own scattering they differed by 39%, with no sign wrong, in the 14 that gave a value. Most of the measurements are of films or were read off figures, and three doubtful ones were left out. Other studies of three of our worst misses, which we looked for only afterwards, differ from those used by up to tenfold and lie nearer to ours, so these figures may overstate our errors up to twofold.", "series": ["Crystals in P4/mbm with 4 B, 2+8 Ir, 4 Mg and 2 X in the primitive cell: Hall coefficients"], "doubts": ["Some of these results are doubtful; see the notes after them."], "with_the_phonons'_scattering": "Its phonons weren't calculated, so its stability is unchecked too.", "Hall_coefficient_at_295_K_for_assumed_scattering_1e-10_m3_C": {"r²SCAN": {"equal_mean_free_paths": {"field along a": 4.02, "field along c": 1.81, "mean": 3.28}, "equal_relaxation_times": {"field along a": 2.67, "field along c": 3.94, "mean": 3.09}}, "PBEsol": {"equal_mean_free_paths": {"field along a": 4.02, "field along c": 1.27, "mean": 3.1}, "equal_relaxation_times": {"field along a": 2.67, "field along c": 4.01, "mean": 3.12}}, "LAK": {"equal_mean_free_paths": {"field along a": 3.76, "field along c": 1.66, "mean": 3.06}, "equal_relaxation_times": {"field along a": 2.64, "field along c": 3.38, "mean": 2.88}}, "HSE06": {"equal_mean_free_paths": {"field along a": 2.65, "field along c": 2.07, "mean": 2.46}, "equal_relaxation_times": {"field along a": 3.0, "field along c": 4.78, "mean": 3.59}}, "r²SCAN with spin–orbit coupling": {"equal_mean_free_paths": {"field along a": 2.09, "field along c": 4.96, "mean": 3.04}, "equal_relaxation_times": {"field along a": 2.66, "field along c": 9.14, "mean": 4.82}}}, "its_mean_for_equal_paths": {"sign": "All 5 methods with a value have it positive, though they share that assumption.", "range_across_methods_1e-10_m3_C": 0.82, "as_percent_of_their_mean_size": 27.0}, "from_that_mean": {"r²SCAN": {"sign": "as of holes", "Hall_density_1e22_per_cm3": 1.9, "Hall_density_per_atom": 0.246, "Hall_mobility_for_each_nm_of_path_cm2_V_s": 2.0}, "PBEsol": {"sign": "as of holes", "Hall_density_1e22_per_cm3": 2.01, "Hall_density_per_atom": 0.26, "Hall_mobility_for_each_nm_of_path_cm2_V_s": 1.95}, "LAK": {"sign": "as of holes", "Hall_density_1e22_per_cm3": 2.04, "Hall_density_per_atom": 0.264, "Hall_mobility_for_each_nm_of_path_cm2_V_s": 1.79}, "HSE06": {"sign": "as of holes", "Hall_density_1e22_per_cm3": 2.54, "Hall_density_per_atom": 0.328, "Hall_mobility_for_each_nm_of_path_cm2_V_s": 1.35}, "r²SCAN with spin–orbit coupling": {"sign": "as of holes", "Hall_density_1e22_per_cm3": 2.05, "Hall_density_per_atom": 0.265, "Hall_mobility_for_each_nm_of_path_cm2_V_s": 1.56}}, "by_band_in_r²SCAN_for_equal_paths": {"about": "The bands near the Fermi level, upwards in energy, but for those with next to no part. Two that a screw axis sticks together on a face of the zone count as one.", "bands": [{"percent_of_the_conductivity": 7.1, "part_of_the_mean_Hall_coefficient_1e-10_m3_C": 1.6}, {"percent_of_the_conductivity": 32.0, "part_of_the_mean_Hall_coefficient_1e-10_m3_C": 1.32}, {"percent_of_the_conductivity": 37.0, "part_of_the_mean_Hall_coefficient_1e-10_m3_C": 0.241}, {"percent_of_the_conductivity": 23.9, "part_of_the_mean_Hall_coefficient_1e-10_m3_C": 0.117}]}, "magnetoresistance": {"about": "The rise of the resistivity in a field, in % and to no finer than 0.001, for equal paths. It depends only on the field times the path. A mean is over fields and currents along x, y and z. These values have no lab check.", "transverse_mean": {"r²SCAN": {"100 T nm": 3.9, "1000 T nm": 84.0}, "PBEsol": {"100 T nm": 4.2, "1000 T nm": 92.0}, "LAK": {"100 T nm": 3.7, "1000 T nm": 77.0}, "HSE06": {"100 T nm": 3.3, "1000 T nm": 71.0}, "r²SCAN with spin–orbit coupling": {"100 T nm": 4.8, "1000 T nm": 120.0}}, "longitudinal_mean": {"r²SCAN": {"100 T nm": 2.1, "1000 T nm": 41.0}, "PBEsol": {"100 T nm": 2.3, "1000 T nm": 45.0}, "LAK": {"100 T nm": 2.0, "1000 T nm": 37.0}, "HSE06": {"100 T nm": 2.0, "1000 T nm": 36.0}, "r²SCAN with spin–orbit coupling": {"100 T nm": 2.0, "1000 T nm": 42.0}}, "in_r²SCAN_at_100_T_nm": {"field along x": {"current along x": 3.1, "current along y": 5.4, "current along z": 2.0}, "field along y": {"current along x": 5.4, "current along y": 3.1, "current along z": 2.0}, "field along z": {"current along x": 4.4, "current along y": 4.4, "current along z": 0.25}}}, "Fermi_surface": {"r²SCAN": {"rho_lambda_1e-16_ohm_m2": {"along a": 21.2, "along c": 11.2, "mean": 16.4}, "mean_speed_1e5_m_s": 7.29, "ballistic_conductance_1e15_S_m2": {"(001)": 0.562, "(100)": 0.379, "(110)": 0.35, "(101)": 0.553, "(111)": 0.545}}, "PBEsol": {"rho_lambda_1e-16_ohm_m2": {"along a": 21.0, "along c": 10.7, "mean": 15.9}, "mean_speed_1e5_m_s": 6.86, "ballistic_conductance_1e15_S_m2": {"(001)": 0.585, "(100)": 0.385, "(110)": 0.355, "(101)": 0.574, "(111)": 0.565}}, "LAK": {"rho_lambda_1e-16_ohm_m2": {"along a": 21.9, "along c": 11.8, "mean": 17.1}, "mean_speed_1e5_m_s": 7.45, "ballistic_conductance_1e15_S_m2": {"(001)": 0.536, "(100)": 0.365, "(110)": 0.339, "(101)": 0.528, "(111)": 0.52}}, "HSE06": {"rho_lambda_1e-16_ohm_m2": {"along a": 23.3, "along c": 12.7, "mean": 18.2}, "mean_speed_1e5_m_s": 8.6, "ballistic_conductance_1e15_S_m2": {"(001)": 0.503, "(100)": 0.346, "(110)": 0.324, "(101)": 0.494, "(111)": 0.487}}, "r²SCAN with spin–orbit coupling": {"rho_lambda_1e-16_ohm_m2": {"along a": 30.0, "along c": 11.5, "mean": 19.5}, "mean_speed_1e5_m_s": 6.26, "ballistic_conductance_1e15_S_m2": {"(001)": 0.548, "(100)": 0.296, "(110)": 0.28, "(101)": 0.524, "(111)": 0.507}}}, "at_0_K": {"Hall_coefficient_1e-10_m3_C": {"r²SCAN": {"equal_mean_free_paths": {"field along a": 4.58, "field along c": 2.91, "mean": 4.02}, "equal_relaxation_times": {"field along a": 2.73, "field along c": 4.43, "mean": 3.3}}}, "largest_change_of_a_component_with_finer_meshes_and_sheets_in_r²SCAN": {"equal_mean_free_paths": {"1e-10_m3_C": 0.15, "percent_of_the_largest_component": 3.3}, "equal_relaxation_times": {"1e-10_m3_C": 0.054, "percent_of_the_largest_component": 1.2}}}, "copper_calculated_likewise": {"Hall_coefficient_at_295_K_1e-10_m3_C": {"with_the_phonons'_scattering": {"r²SCAN": -0.399, "PBEsol": -0.389, "RPBE": -0.477}, "equal_mean_free_paths": {"r²SCAN": -0.357, "PBEsol": -0.358, "LAK": -0.35, "HSE06": -0.375}, "equal_relaxation_times": {"r²SCAN": -0.452, "PBEsol": -0.453, "LAK": -0.444, "HSE06": -0.472}}, "transverse_magnetoresistance_at_100_T_nm_percent": {"r²SCAN": 0.027, "PBEsol": 0.027, "LAK": 0.027, "HSE06": 0.028}}, "structure_in_r²SCAN": {"conventional_cell": {"lengths_A": [9.4021, 9.4021, 2.9229], "angles_deg": [90.0, 90.0, 90.0]}, "primitive_vectors_A": [[9.4021, 0.0, 0.0], [0.0, 9.4021, 0.0], [0.0, 0.0, 2.9229]], "fractional_sites": [["Mg", 0.1761, 0.6761, 0.0], ["Mg", 0.8239, 0.3239, 0.0], ["Mg", 0.3239, 0.1761, 0.0], ["Mg", 0.6761, 0.8239, 0.0], ["Ir", 0.0, 0.5, 0.5], ["Ir", 0.5, 0.0, 0.5], ["Ir", 0.0717, 0.2145, 0.5], ["Ir", 0.9283, 0.7855, 0.5], ["Ir", 0.7855, 0.0717, 0.5], ["Ir", 0.2145, 0.9283, 0.5], ["Ir", 0.4283, 0.7145, 0.5], ["Ir", 0.5717, 0.2855, 0.5], ["Ir", 0.7145, 0.5717, 0.5], ["Ir", 0.2855, 0.4283, 0.5], ["Ga", 0.0, 0.0, 0.0], ["Ga", 0.5, 0.5, 0.0], ["B", 0.3743, 0.8743, 0.0], ["B", 0.6257, 0.1257, 0.0], ["B", 0.1257, 0.3743, 0.0], ["B", 0.8743, 0.6257, 0.0]]}, "notes_on_the_results": {"doubts": ["In HSE06 the program warned of a possible lower state, with a gap or unpaired spins, though true metals can get that warning too. None was searched for."]}, "run_times": ["r²SCAN relaxation of the crystal, with a search for lower electronic states, in our DFT code (20 atoms): 253 s on 32 vCPUs (Intel Xeon).", "r²SCAN Fermi sheets at 295 K, with their orbits in a magnetic field, in our DFT code, in which at least one calculation stopped for want of memory: 127 s on 16 vCPUs (AMD EPYC).", "r²SCAN Fermi sheets at 295 K, with their orbits in a magnetic field, in our DFT code (20 atoms): 86 s on 16 vCPUs (AMD EPYC).", "r²SCAN Fermi sheets at 0 K, with their orbits in a magnetic field, in our DFT code, 2 runs (20 atoms): 49 to 241 s each on 16 vCPUs (AMD EPYC, Intel Xeon).", "PBEsol Fermi sheets at 295 K, with their orbits in a magnetic field, in our DFT code, in which at least one calculation stopped for want of memory: 167 s on 16 vCPUs (Intel Xeon).", "PBEsol Fermi sheets at 295 K, with their orbits in a magnetic field, in our DFT code (20 atoms): 82 s on 16 vCPUs (AMD EPYC).", "LAK Fermi sheets at 295 K, with their orbits in a magnetic field, in our DFT code, in which at least one calculation stopped for want of memory: 168 s on 16 vCPUs (AMD EPYC 9755).", "LAK Fermi sheets at 295 K, with their orbits in a magnetic field, in our DFT code (20 atoms): 62 s on 16 vCPUs (AMD EPYC).", "HSE06 Fermi sheets at 295 K, with their orbits in a magnetic field, in our DFT code, in which at least one calculation stopped for want of memory: 272 s on 16 vCPUs (Intel Xeon).", "HSE06 Fermi sheets at 295 K, with their orbits in a magnetic field, in our DFT code (20 atoms): 99 s on 16 vCPUs (Intel Xeon).", "r²SCAN with spin–orbit coupling Fermi sheets at 295 K, with their orbits in a magnetic field, in our DFT code, in which at least one calculation stopped for want of memory: 988 s on 16 vCPUs (Intel Xeon).", "r²SCAN with spin–orbit coupling Fermi sheets at 295 K, with their orbits in a magnetic field, in our DFT code (20 atoms): 113 s on 16 vCPUs (AMD EPYC).", "r²SCAN Fermi sheets at 295 K, for the sum over their triangles, in our DFT code (20 atoms): 449 s on 16 vCPUs (AMD EPYC).", "PBEsol Fermi sheets at 295 K, for the sum over their triangles, in our DFT code (20 atoms): 119 s on 16 vCPUs (Intel Xeon).", "LAK Fermi sheets at 295 K, for the sum over their triangles, in our DFT code (20 atoms): 85 s on 16 vCPUs (AMD EPYC).", "HSE06 Fermi sheets at 295 K, for the sum over their triangles, in our DFT code (20 atoms): 94 s on 16 vCPUs (AMD EPYC).", "r²SCAN with spin–orbit coupling Fermi sheets at 295 K, for the sum over their triangles, in our DFT code (20 atoms): 579 s on 16 vCPUs (Intel Xeon)."]}